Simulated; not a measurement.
{"formula": "PdGeAs4", "space_group": "P2_1/c", "property": "band gap", "method": {"name": "HSE06, without phonons or spin–orbit coupling", "program": "dft", "known_error": "In our tests HSE06 closed several narrow gaps, of up to 0.3 eV, and an optical one of 0.75 eV. A zero can also be false where the real crystal has a lower symmetry."}, "values": {"band_gap_eV": 0.0}, "structure": {"cell": {"a": 6.147, "b": 6.146, "c": 6.156, "beta": 90.51}, "sites": [["Pd", "2a", 0, 0, 0], ["Ge", "2d", 0.5, 0, 0.5], ["As", "4e", 0.1039, 0.1189, 0.3826], ["As", "4e", 0.3782, 0.6077, 0.3919]], "relaxed_in": "r²SCAN", "starting_structure": "a calculated one from the Alexandria database"}, "ground_state": {"method": "r²SCAN", "program": "dft", "energy_above_hull_meV_per_atom": 81, "band_gap_eV": 0.0, "magnetic_order": "none"}, "run_times": {"this_property": ["HSE06 single point with band energies (12 atoms, 72 k-points, bands at 6 k-points): 30 s on 16 vCPUs (AMD EPYC)."]}}